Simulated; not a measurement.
{"formula": "TaNi2B2", "space_group": "I4/mmm", "property": "optical response and colour of a metal", "method": {"name": "r²SCAN", "program": "dft", "known_error": "In our tests on 21 metals, its reflectance near 633 nm missed the measured one by 4 percentage points in the median, but by 19 to 28 in copper, TiN and AuAl₂, and in an earlier test by 38 in VN."}, "notes": ["The spectrum is that of independent particles, without local fields or spin–orbit coupling. The free electrons' damping isn't calculated, but taken as 0.1 eV. The transitions between bands are smeared by 0.1 eV, and their lifetimes, which would smooth peaks and dips, are left out.", "A reflectance is a flat surface's at normal incidence, and the colour is that of its mirror reflection in daylight. They and ε are means over polarisations. The film is free-standing and has that mean ε, and the sunlight is AM1.5G. The sphere is far smaller than the wavelength, and a value for a range is a mean over photon energy.", "These are the figures of the magnetic order that is given, and can change much with that order. The plasma energy and colour can be far off if the moments are false.", "The lowest plasmon is taken as the first energy at which ε₁ rises through zero with an ε₂ under 2, or under 5 if that zero is sharp. The strongest peak of energy loss can lie far higher. Over 8 eV ε₁ often grazes zero, so the plasmon can be many eV wide, and another zero could have counted. Its energy hasn't been tested against measurement."], "caution": "The crystal's structure or ground state is in some doubt; see the notes after the results.", "structure": {"cell": {"a": 3.317, "c": 8.708}, "sites": [["Ta", "2a", 0, 0, 0], ["Ni", "4d", 0, 0.5, 0.25], ["B", "4e", 0, 0, 0.3993]], "relaxed_in": "r²SCAN", "starting_structure": "a calculated one from the Alexandria database"}, "values": {"unscreened_plasma_energy_of_free_electrons_eV": 5.26, "least_unscreened_plasma_energy_over_polarisations_eV": 4.1, "polarisation_of_plasmon_and_onset": "along c", "lowest_plasmon_eV": 21.42, "interband_onset_eV": null, "reflectance_percent": {"450 nm": 47, "550 nm": 54, "633 nm": 56, "650 nm": 56}, "permittivity_at_633_nm": {"ε1": -1.1, "ε2": 19}, "interband_ε2": {"0.5 eV": 73, "0.75 eV": 40, "1 eV": 28, "1.25 eV": 21, "1.5 eV": 18, "2 eV": 19, "3 eV": 10, "5 eV": 11}, "plasmonic_quality_−ε1/ε2_at_633_nm": 0.06, "colour_CIELAB": {"L*": 78, "a*": -1, "b*": 6, "C*": 6}, "sunlight_absorbed_by_an_opaque_piece_percent": 39, "daylight_through_a_10_nm_film_percent": 26, "width_of_hyperbolic_range_eV": 0.0, "absorption_of_a_small_sphere_in_water_um2_per_um3": {"400 to 700 nm": 18, "700 to 1350 nm": 5.3}, "mean_interband_ε2_from_800_to_2500_nm": 32}, "ground_state": {"method": "r²SCAN", "program": "dft", "energy_above_hull_meV_per_atom": 20, "magnetic_order": "antiferromagnetic", "kind_of_order_is_decided_in_this_method": false}, "notes_on_the_results": {"notes": ["The free electrons' plasma energy is 5.26 eV (4.2 across c and 6.9 along c). The plasmon is given for light polarised along c, where the crystal conducts best. That polarisation's ε₁ first rises through zero at 3.04 eV, but with an ε₂ of 8.5 that is too damped to count as a plasmon. The lowest zero that is sharp, or has little loss, is the plasmon at 21.42 eV.", "For light polarised along c, the ε₂ of the transitions between bands is already over 1 at 0.3 eV, the lowest energy that is looked at, so no onset is given. A clear window, in which it stays under 1 just above the plasmon, is looked for only where the plasmon lies under 5 eV.", "At 633 nm, by axis, ε is 1.3 + 23i across c and −5.9 + 13i along c. Depending on the polarisation, it reflects 55% across c and 58% along c, a contrast of 3 points.", "The absorption of a small sphere of it in water has no strong, clear peak between 0.5 and 5 eV, but rises to 45 μm² per μm³ by 5 eV. The sphere's plasmon needs ε₁ near −3.5 and a small ε₂.", "From 1.41 eV to 2.07 eV, ε₁ is negative for one polarisation and positive for another, and that is the widest of several such stretches. But to count as hyperbolic it has to be larger in size than ε₂ in both, and no such range is 0.05 eV wide. Within that stretch it comes nearest at 1.68 eV, where ε is 3.7 + 22i across c and −12 + 12i along c.", "The remaining notes are on the crystal's structure and ground state.", "The magnetic order is undecided, since the lowest states are too close to rank with confidence. DFT often gives a metal weak moments that the real one lacks, so this one's may not be real."]}, "run_times": {"this_property": ["r²SCAN single point with independent-particle optics (10 atoms, 972 k-points, 120 bands, k·p interpolation between the k-points, spin-polarised): 96 s on 16 vCPUs (AMD EPYC)."]}}